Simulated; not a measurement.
{"title": "The residual resistivity of Al3Sc (L12) with Ga on sites of Al, 5.8 for each 100 of all its sites, which is 8% of its Al sites", "composition, at.%": {"Sc": 25.0, "Al": 69.2, "Ga": 5.8}, "the perfect crystal": "Al3Sc (L12), Pm-3m (221)", "series": ["The residual resistivity of Al3Sc (L12) with Ga on sites of Al", "The residual resistivity of Al3Sc (L12) with defects, about 6 for each 100 of all the crystal's sites", "The residual resistivity of aluminides with Ga on sites of Al, about 6 for each 100 of all the crystal's sites"], "method": "The Kubo–Greenwood formula, summed by our own script on the levels and velocities of plane-wave PAW DFT in VASP 6.6.1, in r²SCAN, PBEsol and LDA, all on structures that PBEsol relaxed at 400 eV on 2×2×2 k-points. Each method has one self-consistent run on each cell, on 8 other inequivalent k-points, at 400 eV, with a Gaussian smearing of 0.1 eV and the PBE PAW datasets Al, Sc_sv and Ga. The runs have no spin, and no moments were tried. A periodic cell conducts perfectly by itself, so each one's conductivity, as a mean over directions, was summed with an added scattering rate η of 0.1 to 0.5 eV (a Lorentzian's half width), and fitted to 1/(ρ + aη) + cη. The result is the cells' mean ρ, and the extrapolation is our own. The atoms are at rest, so it leaves out phonons, as well as grain boundaries, surfaces, spin–orbit coupling and localisation beyond the cell.", "structures found by": "Three supercells of different shapes each had 52 Sc and 156 Al sites. In each, 12 random Al atoms were replaced by Ga. Each cell was shaken and relaxed on the learned potential PET-MAD, and PBEsol then relaxed its atoms and its cell. The disorder is frozen in, and wasn't annealed. We didn't calculate whether the crystal would hold so much, or would hold it in this form, so a real film may instead have other defects, clusters or a second phase.", "our tests": "We compared about 680 of our results with about 3 defects for each 100 sites, in PBEsol, with the dilute limit by another method and program, which they needn't match exactly. In hosts with ample carriers, about 530 defects with no spin gave a median of 0.99 times that limit, with four fifths between 0.78 and 1.22 times, and all between 0.3 and 2.5. Another 70 weak scatterers, whose limit is under 5 µΩ·cm, gave 0.8 to 2.3 times, and 34 that were run with spin 0.2 to 1.9. In semimetals and other hosts with few carriers, 46 gave 0.1 to 3.3 times. That leaves out the cases that we call unresolved and ten whose guests lay in another place, and no larger amount was compared. The functionals share these errors, so their spread is no bound on them.", "lab check": "This method narrowly passed its lab check on crystals. r²SCAN (or PBEsol, for three with moments) was off by a factor of 1.32 on average, where our limit for passing is 1.35, against the measured residual resistivities of 21 crystals with 2 to 26% of vacancies or solutes. It gave 0.6 to 1.3 times the measured value, but 3.5 times for one nitride whose perfect crystal is unstable. It put in the right order all ten pairs that differ only in amount, and whose measured values differ by over 20%. None had interstitials or exchanged atoms, and none was of NiAl, TiN, Ru, Mo, Rh or Ir.", "doubts": ["The perfect crystal should give zero, but gives 0.17 µΩ·cm in r²SCAN, 0.29 µΩ·cm in PBEsol and 0.31 µΩ·cm in LDA, as the fit can take low transitions between a crystal's own bands for scattering. This value may be too high by about as much.", "Some of these results are doubtful; see the notes after them."], "the methods' range, as % of their mean": 19, "each element's rough share of the states at the Fermi level within the atoms' spheres, in r²SCAN, %": {"Sc": 69, "Al": 24, "Ga": 7}, "the first cell": {"vectors, Å": [[-0.001, 8.146, -12.215], [0.0, 12.218, 8.143], [16.266, -0.001, 0.0]], "atoms, Å": [["Al", 16.26, 10.18, -10.18], ["Al", 2.03, 8.14, -10.18], ["Al", 2.03, 2.03, 0.01], ["Al", 16.26, 6.12, -2.03], ["Al", 2.04, 6.12, -4.08], ["Al", 0.0, 6.11, 2.04], ["Al", 2.04, 4.07, 2.03], ["Al", 2.03, 6.12, 0.01], ["Al", 0.0, 10.18, -6.1], ["Al", 2.04, 8.15, -6.11], ["Al", 2.04, 10.19, -8.14], ["Al", 16.26, 10.18, -2.04], ["Al", 2.03, 8.15, -2.03], ["Al", 2.03, 10.19, -4.07], ["Al", 0.01, 10.18, 2.03], ["Al", 2.03, 8.14, 2.04], ["Al", 2.04, 10.18, 0.0], ["Al", 0.01, 10.18, 6.12], ["Al", 2.03, 16.29, -6.11], ["Al", 2.03, 10.17, 4.08], ["Al", 0.01, 14.25, -6.12], ["Al", 2.03, 12.22, -6.11], ["Al", 2.03, 6.11, 4.07], ["Al", 16.26, 14.25, -2.03], ["Al", 2.02, 12.21, -2.04], ["Al", 2.02, 14.25, -4.08], ["Al", 16.27, 14.26, 2.04], ["Al", 2.03, 12.22, 2.04], ["Al", 2.02, 14.24, 0.02], ["Al", 16.26, 2.02, -2.04], ["Al", 2.03, 12.21, 6.11], ["Al", 2.03, 14.24, 4.06], ["Al", 16.26, 18.34, -2.04], ["Al", 2.03, 18.33, -4.08], ["Al", 0.0, 6.11, -6.11], ["Al", 2.04, 4.07, -6.11], ["Al", 2.04, 6.12, -8.13], ["Al", 4.06, 10.18, -10.19], ["Al", 6.1, 8.14, -10.19], ["Al", 6.09, 2.03, 0.01], ["Al", 4.06, 6.13, -2.03], ["Al", 6.1, 6.11, -4.08], ["Al", 4.06, 6.09, 2.04], ["Al", 6.1, 4.08, 2.01], ["Al", 6.1, 6.11, 0.0], ["Al", 4.06, 10.19, -6.09], ["Al", 6.1, 8.14, -6.1], ["Al", 4.07, 10.18, -2.03], ["Al", 6.1, 8.15, -2.03], ["Al", 6.1, 10.18, -4.07], ["Al", 4.06, 10.2, 2.03], ["Al", 6.1, 10.19, -0.01], ["Al", 4.06, 10.17, 6.11], ["Al", 6.09, 16.29, -6.1], ["Al", 6.1, 10.19, 4.08], ["Al", 4.06, 14.26, -6.11], ["Al", 6.1, 12.23, -6.1], ["Al", 6.1, 14.24, -8.14], ["Al", 6.11, 12.21, -2.04], ["Al", 6.11, 14.26, -4.08], ["Al", 4.07, 14.26, 2.03], ["Al", 6.1, 12.22, 2.04], ["Al", 6.11, 14.26, 0.01], ["Al", 4.06, 2.01, -2.04], ["Al", 6.09, 12.21, 6.11], ["Al", 6.09, 14.25, 4.06], ["Al", 4.07, 18.34, -2.04], ["Al", 6.11, 16.3, -2.04], ["Al", 6.1, 18.32, -4.08], ["Al", 4.07, 6.1, -6.11], ["Al", 6.09, 4.08, -6.1], ["Al", 6.09, 6.11, -8.14], ["Al", 8.14, 10.18, -10.2], ["Al", 10.17, 8.14, -10.18], ["Al", 10.18, 2.04, 0.01], ["Al", 8.14, 6.12, -2.03], ["Al", 10.18, 4.08, -2.04], ["Al", 10.15, 6.11, -4.07], ["Al", 8.14, 6.09, 2.03], ["Al", 10.16, 4.07, 2.03], ["Al", 10.16, 6.11, 0.0], ["Al", 8.14, 10.18, -6.1], ["Al", 10.15, 8.15, -6.11], ["Al", 10.16, 10.18, -8.15], ["Al", 8.13, 10.18, -2.04], ["Al", 10.17, 8.14, -2.03], ["Al", 10.17, 10.18, -4.07], ["Al", 8.14, 10.19, 2.04], ["Al", 10.16, 8.13, 2.04], ["Al", 10.15, 10.18, -0.01], ["Al", 8.14, 10.18, 6.11], ["Al", 10.17, 16.29, -6.12], ["Al", 10.16, 10.18, 4.08], ["Al", 8.14, 14.26, -6.11], ["Al", 10.17, 12.22, -6.11], ["Al", 10.17, 6.11, 4.07], ["Al", 8.14, 14.25, -2.04], ["Al", 10.17, 12.22, -2.04], ["Al", 10.17, 14.26, -4.07], ["Al", 8.13, 14.26, 2.04], ["Al", 10.15, 12.23, 2.04], ["Al", 10.17, 14.25, 0.0], ["Al", 10.18, 12.21, 6.1], ["Al", 10.18, 14.25, 4.06], ["Al", 8.13, 18.33, -2.04], ["Al", 10.17, 16.29, -2.04], ["Al", 10.17, 18.32, -4.07], ["Al", 8.13, 6.1, -6.1], ["Al", 10.15, 16.28, 2.04], ["Al", 10.15, 6.11, -8.15], ["Al", 12.2, 10.18, -10.18], ["Al", 14.23, 8.15, -10.18], ["Al", 14.23, 2.04, 0.0], ["Al", 12.2, 6.11, -2.03], ["Al", 14.23, 4.07, -2.04], ["Al", 14.24, 6.11, -4.06], ["Al", 12.19, 6.11, 2.04], ["Al", 14.24, 4.07, 2.03], ["Al", 14.23, 6.11, 0.0], ["Al", 12.2, 10.18, -6.11], ["Al", 14.24, 8.15, -6.11], ["Al", 14.23, 10.18, -8.14], ["Al", 12.2, 10.18, -2.04], ["Al", 14.23, 8.15, -2.04], ["Al", 14.23, 10.18, -4.07], ["Al", 14.24, 8.13, 2.03], ["Al", 14.24, 10.18, -0.01], ["Al", 12.19, 10.18, 6.12], ["Al", 12.19, 14.25, -6.13], ["Al", 14.23, 12.21, -6.12], ["Al", 14.23, 6.1, 4.06], ["Al", 12.19, 14.26, -2.02], ["Al", 14.23, 12.21, -2.02], ["Al", 12.2, 14.25, 2.04], ["Al", 14.24, 12.23, 2.03], ["Al", 14.23, 14.26, 0.0], ["Al", 12.2, 2.03, -2.05], ["Al", 14.23, 12.22, 6.11], ["Al", 14.23, 14.25, 4.07], ["Al", 12.2, 18.32, -2.04], ["Al", 14.23, 16.3, -2.02], ["Al", 14.23, 18.33, -4.06], ["Al", 14.25, 16.28, 2.04], ["Al", 14.25, 6.11, -8.15], ["Sc", 16.26, 0.0, 0.0], ["Sc", 0.01, 4.07, -4.06], ["Sc", 0.01, 4.07, -0.01], ["Sc", 0.0, 8.15, -8.14], ["Sc", 0.0, 8.14, -4.07], ["Sc", 16.27, 8.14, 0.0], ["Sc", 16.24, 8.16, 4.08], ["Sc", 16.26, 12.22, -8.15], ["Sc", 16.25, 12.23, -4.07], ["Sc", 0.0, 12.22, 0.0], ["Sc", 16.26, 12.2, 4.07], ["Sc", 16.25, 16.28, -4.07], ["Sc", 0.01, 16.29, -0.01], ["Sc", 4.06, 20.36, -4.07], ["Sc", 4.06, 4.07, -4.05], ["Sc", 4.06, 4.07, -0.02], ["Sc", 4.08, 8.16, -8.14], ["Sc", 4.07, 8.15, -4.07], ["Sc", 4.08, 8.15, 0.01], ["Sc", 4.08, 8.14, 4.06], ["Sc", 4.08, 12.21, -8.14], ["Sc", 4.07, 12.23, -4.06], ["Sc", 4.07, 12.23, -0.01], ["Sc", 4.07, 12.22, 4.07], ["Sc", 4.05, 16.28, -4.04], ["Sc", 4.05, 16.28, -0.03], ["Sc", 8.14, 0.01, -0.01], ["Sc", 8.12, 4.06, -4.04], ["Sc", 8.12, 4.06, -0.03], ["Sc", 8.12, 8.16, -8.14], ["Sc", 8.13, 8.15, -4.07], ["Sc", 8.12, 8.15, 0.02], ["Sc", 8.12, 8.14, 4.06], ["Sc", 8.12, 12.2, -8.15], ["Sc", 8.14, 12.22, -4.07], ["Sc", 8.13, 12.22, 0.0], ["Sc", 8.13, 12.23, 4.08], ["Sc", 8.13, 16.29, -4.07], ["Sc", 8.13, 16.29, 0.0], ["Sc", 12.2, 20.36, -4.07], ["Sc", 12.2, 4.09, -4.09], ["Sc", 12.2, 4.07, 0.0], ["Sc", 12.2, 8.13, -8.13], ["Sc", 12.2, 8.13, -4.08], ["Sc", 12.2, 8.16, 0.01], ["Sc", 12.23, 8.17, 4.07], ["Sc", 12.2, 12.22, -8.15], ["Sc", 12.21, 12.23, -4.07], ["Sc", 12.2, 12.2, 0.01], ["Sc", 12.21, 12.19, 4.06], ["Sc", 12.22, 16.28, -4.08], ["Sc", 12.2, 16.3, 0.02], ["Ga", 2.03, 4.08, -2.03], ["Ga", 2.01, 16.32, -2.04], ["Ga", 6.08, 4.09, -2.04], ["Ga", 6.1, 10.18, -8.15], ["Ga", 6.1, 8.15, 2.04], ["Ga", 4.08, 14.24, -2.04], ["Ga", 8.15, 2.02, -2.04], ["Ga", 12.17, 10.18, 2.02], ["Ga", 14.23, 16.29, -6.1], ["Ga", 14.25, 10.2, 4.07], ["Ga", 14.23, 14.24, -4.05], ["Ga", 12.2, 6.11, -6.11]]}, "notes_on_the_results": {"doubts": ["In r²SCAN, PBEsol and LDA a higher range of η moves the value by over 20%."]}, "run_times": ["relaxations with the learned potential PET-MAD, and not DFT, 4 runs (208 atoms): 19 to 47 s each on 4 vCPUs (AMD EPYC, Intel Xeon).", "PBEsol relaxation, in VASP, 4 runs (208 atoms): 578 to 1,316 s each on 32 vCPUs (AMD EPYC).", "r²SCAN single point with optical matrix elements, in VASP, 6 runs (208 atoms): 1,644 to 3,310 s each on 32 vCPUs (AMD EPYC, Intel Xeon).", "PBEsol single point with optical matrix elements, in VASP, 6 runs (208 atoms): 1,026 to 2,054 s each on 32 vCPUs (AMD EPYC, Intel Xeon).", "LDA single point with optical matrix elements, in VASP, 6 runs (208 atoms): 1,138 to 1,682 s each on 32 vCPUs (AMD EPYC, Intel Xeon)."]}